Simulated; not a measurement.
{"title": "Electromigration barriers: the Si adatom on Pt2Si(101)", "crystal": {"formula": "Pt2Si", "structure": "space group I4/mmm", "space group": "I4/mmm (139)", "r²SCAN conventional cell's edges in Å, and its angles": [3.944, 3.944, 5.959, 90.0, 90.0, 90.0]}, "face": "An ideal cut, bare and relaxed, with no search for a reconstruction or segregation. It has Pt outermost. Of this plane's 3 ideal cuts it's the lowest in r²SCAN, at the exact composition. Of the 5 densest lattice planes that were compared, this has the lowest r²SCAN surface energy, as the mean of a cut's two sides. Those cuts are all between whole layers. A face with only part of its top layer wasn't among them, and can be lower.", "method": "Plane-wave PAW DFT, in a periodic slab of 72 atoms, 8.0 Å thick, with its lowest layers held, about 15 Å of vacuum and a dipole correction, at the perfect crystal's lattice at 0 K, with no spin–orbit coupling or zero-point energy. The learned potential PET-MAD proposed the starting structures, and gives none of the values. Structures and vibrations are r²SCAN's, without spin, with 0.25 eV of Gaussian smearing and k-points about 0.22 Å⁻¹ apart. Energies are single points on an interpolated mesh that is twice as fine, extrapolated from 0.15 eV of smearing to none, each with a search for lower electronic and magnetic states at 0.30 Å⁻¹. PBEsol and RPBE take those structures, scaled to their own volumes of the crystal. The smooth cutoff's middle is 570 eV in r²SCAN and 360 eV in the others. The vibrations of the saddle of hop 1 were run separately, in 7 minutes on an H100, and aren't among its listed runs.", "lab_check": "This method missed its lab check. The main method differed from 11 measured barriers of a metal's own adatom, on faces of Al, Cu, Ir, Rh and W, by 22% on average (9 too high), and gave no value for 1 more. Our limit for passing is 20%. Vacancies, formation energies and compounds' faces are unchecked.", "our_tests": "In r²SCAN, on pure metals, larger slabs moved 47 defects' easiest barriers on average by 5% of their mean size (0.29 eV at most, and 8 by over 10%), their formation energies by 10% (0.22 eV, and 22), and 39 activation energies by 4% (0.28 eV, and 7). Denser k-points moved barriers and activation energies by under 1% on average, and δD's prefactor by up to twofold. Compounds' faces weren't tested so. A search can miss a lower form or route. ", "about": "As this defect travels it carries 1 Si atom with it. A migration barrier is the highest saddle of the lowest route found on which the defect advances without end, over the lowest form that has the same atoms, which needn't lie on that route. How much it carries depends on its number too, so the activation energy adds its formation energy, with atoms taken from or given to the bulk. That is an effective energy at 300 °C, with the chemical potentials that the bulk's single defects set at the exact composition. δD is its number per area in equilibrium, with its vibrations' entropy, times its diffusion coefficient and an atom's volume, on a terrace with no steps or thermal expansion. Neither δD nor the activation energy is given where it forms for under 0.15 eV in this slab, since a face with so cheap a defect wouldn't stay as it was cut. Rates are from classical harmonic transition-state theory, with the forms in equilibrium with each other, and are poor for barriers under about 0.15 eV. All methods use r²SCAN's vibrations of all the free atoms, in which any mode under 0.4 THz counts as that, but for a saddle's unstable one. Diffusion is that of a walk on the listed hops. A hop with no prefactor of its own takes that of r²SCAN's limiting one, and a form with no vibrations of its own takes the entropy of r²SCAN's lowest. The walk's count of parallel paths can be threefold off. The temperatures stand for a working chip, an accelerated test and the hottest step in making its wiring, at zero pressure. The current's force isn't calculated here. Lengths are in Å, volumes in Å³, charges in e and moments in μB. Bader charges are rough, and are left out where the program found their basins unstable.", "search": {"about": "The potential tried the extra atom's hops, alone and in exchange with a neighbour. The defect could have at most two further misplaced atoms or empty sites, within about 5 Å, and no deeper than 1.6 Å. It sought no saddle over 7 eV. r²SCAN screened the likely hops by single points, and refined the lowest routes by climbing-image elastic bands.", "on the potential": {"forms": 6, "elastic bands": 20}, "in r²SCAN": {"single points": 6, "relaxations": 3, "elastic bands": 4}}, "supercell": [[7.8876, -7.146, 0.0], [7.8876, 7.146, 0.0], [0.0, 0.0, 23.0]], "top layers of the clean face, in r²SCAN": {"Si": {"mean Bader charge": 1.58}, "Pt": {"mean Bader charge": -0.82}}, "forms, with energies over each method's lowest": [{"form": 1, "energy, eV": {"r²SCAN": 0.0, "PBEsol": 0.0, "RPBE": 0.0}, "in r²SCAN": {"parts": [{"part": "Si adatom", "height over the top": 1.2, "straight beneath": "Pt, 2.8 down", "neighbours": {"Pt": "3 at 2.49, 1 at 2.75", "Si": "2 at 2.86, 1 at 2.97"}, "Bader charge": 0.78}], "structure": {"elements, in order": "Si8Pt16Si17Pt32", "positions": [[1.9719, 0.78, 7.3222], [5.9157, 0.78, 7.3222], [7.8876, 4.353, 7.3222], [7.8876, -2.793, 7.3222], [9.8595, 0.78, 7.3222], [3.9438, -2.793, 7.3222], [11.8314, -2.793, 7.3222], [13.8033, 0.78, 7.3222], [9.8595, -4.0353, 6.5], [3.9438, 2.0224, 8.1444], [5.9157, 3.1107, 6.5], [7.8876, 2.0224, 8.1444], [7.8876, 6.6837, 6.5], [1.9719, -1.5506, 8.1444], [7.8876, -0.4623, 6.5], [9.8595, -1.5506, 8.1444], [9.8595, 3.1107, 6.5], [11.8314, 2.0224, 8.1444], [3.9438, -0.4623, 6.5], [5.9157, -1.5506, 8.1444], [11.8314, -0.4623, 6.5], [13.8033, -1.5506, 8.1444], [5.9157, -4.0353, 6.5], [7.8876, -5.1236, 8.1444], [3.9437, 2.0274, 10.5296], [7.8796, 6.7456, 13.9735], [7.8957, 2.0311, 10.5978], [3.9436, -0.3993, 13.9465], [1.9732, -1.5543, 10.5979], [5.9031, 3.1825, 13.9344], [9.8575, -1.5426, 10.6032], [5.9209, -3.9701, 13.9421], [11.8313, 2.0307, 10.5961], [7.8951, -0.4004, 13.9735], [5.9141, -1.5543, 10.5979], [9.8538, 3.176, 13.942], [13.8051, -1.5426, 10.6031], [9.8716, -3.9634, 13.9343], [7.8792, -5.1149, 10.5978], [11.8312, -0.3892, 13.9913], [3.9436, 2.0262, 15.6597], [1.9617, 0.8181, 9.7802], [9.8504, -3.911, 11.4146], [3.9436, 2.0051, 12.9083], [2.0335, 0.8528, 14.5676], [5.9257, 0.8181, 9.7802], [5.9245, 3.2351, 11.4146], [7.8682, 1.977, 13.0322], [5.8536, 0.8528, 14.5676], [7.8925, 4.4028, 9.7779], [7.8778, 6.7945, 11.4411], [1.9571, -1.5252, 13.0368], [7.8763, 4.3726, 14.4419], [7.8825, -2.7432, 9.7779], [7.8971, -0.3515, 11.4411], [9.9096, -1.5661, 13.0523], [7.8984, -2.7735, 14.442], [9.859, 0.8225, 9.7806], [9.8588, 3.2307, 11.4444], [11.8312, 2.0099, 13.0296], [9.8576, 0.8155, 14.4827], [3.9437, -2.7615, 9.7674], [3.9436, -0.3737, 11.4119], [5.93, -1.5252, 13.0367], [3.9436, -2.7562, 14.4488], [11.8313, -2.7361, 9.7795], [11.8312, -0.3423, 11.438], [13.7528, -1.5661, 13.0522], [11.8312, -2.844, 14.6311], [13.8037, 0.8225, 9.7806], [5.9161, -3.9154, 11.4444], [7.9066, -5.1691, 13.0322], [13.8047, 0.8155, 14.4828]]}}}, {"form": 2, "energy, eV": {"r²SCAN": 0.22, "PBEsol": 0.33, "RPBE": 0.23}, "in r²SCAN": {"parts": [{"part": "Si adatom", "height over the top": 1.61, "straight beneath": "no atom", "neighbours": {"Pt": "2 at 2.37", "Si": "1 at 2.58"}}]}}, {"form": 3, "energy, eV": {"r²SCAN": 0.34, "PBEsol": 0.44, "RPBE": 0.33}, "in r²SCAN": {"parts": [{"part": "Si adatom", "height over the top": 1.53, "straight beneath": "Si, 2.4 down", "neighbours": {"Si": "1 at 2.39", "Pt": "3 at 2.57"}}]}}], "hops, with energies likewise": [{"hop": 1, "from form": 1, "to form": 2, "moves": ["Si goes 1.28 Å"], "saddle, eV": {"r²SCAN": 0.28, "PBEsol": 0.33, "RPBE": 0.26}, "r²SCAN Vineyard prefactor from form 1, THz": 1.7}, {"hop": 2, "from form": 3, "to form": 2, "moves": ["Si goes 1.24 Å"], "saddle, eV": {"r²SCAN": 0.37, "PBEsol": 0.47, "RPBE": 0.36}, "r²SCAN Vineyard prefactor from form 1, THz": 3.1}, {"hop": 3, "from form": 1, "to form": 3, "moves": ["Si goes 2.29 Å"], "saddle, eV": {"r²SCAN": 0.38, "PBEsol": 0.48, "RPBE": 0.37}, "r²SCAN Vineyard prefactor from form 1, THz": 3.4}], "directions": {"along [010]": {"the hops in one period of r²SCAN's route, each in some orientation and sense": [3, 3], "limiting hop": {"r²SCAN": 3, "PBEsol": 3, "RPBE": 3}, "migration barrier, eV": {"r²SCAN": 0.38, "PBEsol": 0.48, "RPBE": 0.37, "spread": "0.12 eV, or 28% of their mean size"}, "activation energy, with its formation, eV": {"r²SCAN": 1.42, "PBEsol": 1.4, "RPBE": 1.32, "spread": "0.10 eV, or 7% of their mean size"}, "rates": {"r²SCAN unstable mode, i THz": 2.3, "r²SCAN Vineyard prefactor from form 1, in the fixed cell, THz": 3.4, "log10 of the passages over one such saddle each way, per second, over the number of defects in the lowest form": {"100 °C": {"r²SCAN": 7.4, "PBEsol": 6.0, "RPBE": 7.6, "spread": 1.6}, "300 °C": {"r²SCAN": 9.2, "PBEsol": 8.3, "RPBE": 9.3, "spread": 1.0}, "400 °C": {"r²SCAN": 9.7, "PBEsol": 8.9, "RPBE": 9.8, "spread": 0.9}}}, "log10 of the defect's own diffusion coefficient at 300 °C, in cm²/s": {"r²SCAN": -5.9, "PBEsol": -6.8, "RPBE": -5.8}, "log10 of δD, in cm³/s": {"100 °C": {"r²SCAN": -29.3, "PBEsol": -29.0, "RPBE": -27.9, "spread": 1.4}, "300 °C": {"r²SCAN": -22.6, "PBEsol": -22.4, "RPBE": -21.7, "spread": 0.9}, "400 °C": {"r²SCAN": -20.8, "PBEsol": -20.6, "RPBE": -20.0, "spread": 0.8}}, "limiting saddle, in r²SCAN": {"moving atoms": [{"element": "Si", "off the straight line": 0.1, "neighbours": {"Si": "1 at 2.42", "Pt": "2 at 2.46"}, "Bader charge": 0.65}], "structure": {"elements, in order": "Si8Pt16Si17Pt32", "positions": [[1.9719, 0.78, 7.3222], [5.9157, 0.78, 7.3222], [7.8876, 4.353, 7.3222], [7.8876, -2.793, 7.3222], [9.8595, 0.78, 7.3222], [3.9438, -2.793, 7.3222], [11.8314, -2.793, 7.3222], [13.8033, 0.78, 7.3222], [9.8595, -4.0353, 6.5], [3.9438, 2.0224, 8.1444], [5.9157, 3.1107, 6.5], [7.8876, 2.0224, 8.1444], [7.8876, 6.6837, 6.5], [1.9719, -1.5506, 8.1444], [7.8876, -0.4623, 6.5], [9.8595, -1.5506, 8.1444], [9.8595, 3.1107, 6.5], [11.8314, 2.0224, 8.1444], [3.9438, -0.4623, 6.5], [5.9157, -1.5506, 8.1444], [11.8314, -0.4623, 6.5], [13.8033, -1.5506, 8.1444], [5.9157, -4.0353, 6.5], [7.8876, -5.1236, 8.1444], [3.9719, 2.0095, 10.5638], [7.8881, 6.7633, 13.9873], [7.8898, 2.0401, 10.6012], [3.9278, -0.3724, 13.9892], [1.9727, -1.5459, 10.616], [5.8776, 3.1953, 13.9878], [9.8562, -1.5164, 10.571], [5.9314, -3.9557, 13.9772], [11.8264, 2.0419, 10.6022], [7.8954, -0.4203, 13.979], [5.9161, -1.5468, 10.6116], [9.8555, 3.1924, 13.9674], [13.8018, -1.549, 10.617], [9.8329, -3.9202, 13.6626], [7.8613, -5.1364, 10.5666], [11.8233, -0.4086, 13.9924], [2.35, 2.9152, 16.03], [1.9725, 0.8029, 9.7776], [9.8558, -3.9289, 11.3174], [3.9455, 2.0114, 12.9658], [1.9965, 0.9394, 14.6162], [5.9246, 0.8185, 9.7793], [5.9201, 3.2398, 11.4374], [7.8862, 2.0317, 13.0283], [5.9178, 0.8137, 14.434], [7.8891, 4.4004, 9.7781], [7.8696, 6.7776, 11.4519], [1.9633, -1.4806, 13.0792], [7.8763, 4.3944, 14.4715], [7.8747, -2.7373, 9.7685], [7.8828, -0.3362, 11.446], [9.8748, -1.5479, 13.0033], [7.9552, -2.8109, 14.5643], [9.8586, 0.8375, 9.7855], [9.8587, 3.2572, 11.458], [11.8293, 2.0283, 13.0331], [9.8554, 0.8108, 14.4573], [3.9428, -2.7467, 9.7768], [3.9554, -0.3704, 11.4531], [5.9581, -1.5922, 13.0652], [3.9411, -2.7454, 14.4745], [11.8413, -2.7363, 9.7705], [11.8348, -0.3345, 11.4413], [13.7292, -1.5941, 13.082], [11.7402, -2.8478, 14.6499], [13.7948, 0.8189, 9.7811], [5.9128, -3.9128, 11.4376], [7.8766, -5.1593, 12.9893], [13.8004, 0.8155, 14.46]]}}}, "across [010]": {"the hops in one period of r²SCAN's route, each in some orientation and sense": [3, 2, 1], "limiting hop": {"r²SCAN": 3, "PBEsol": 3, "RPBE": 3}, "energies and rates": "the same as along [010]", "log10 of the defect's own diffusion coefficient at 300 °C, in cm²/s": {"r²SCAN": -5.9, "PBEsol": -6.8, "RPBE": -5.8}, "log10 of δD, in cm³/s": {"100 °C": {"r²SCAN": -29.3, "PBEsol": -28.9, "RPBE": -27.9, "spread": 1.4}, "300 °C": {"r²SCAN": -22.6, "PBEsol": -22.3, "RPBE": -21.7, "spread": 0.9}, "400 °C": {"r²SCAN": -20.8, "PBEsol": -20.5, "RPBE": -20.0, "spread": 0.8}}}}, "for reference, copper's adatom on (111), calculated alike": {"migration barrier, eV": {"r²SCAN": 0.05, "PBEsol": 0.05, "RPBE": 0.05}, "activation energy, with its formation, eV": {"r²SCAN": 0.94, "PBEsol": 0.99, "RPBE": 0.75}}, "doubts": ["In r²SCAN the Pt vacancy on (101) forms for under 0.15 eV, so in equilibrium this face wouldn't stay as it was cut."], "run_times": ["r²SCAN relaxation of the crystal, and its stresses in each functional, in the DFT code (3 atoms): 110 s on 16 vCPUs (AMD EPYC).", "r²SCAN relaxation of the clean face in the DFT code (9 atoms): 11 s on 16 vCPUs (AMD EPYC).", "r²SCAN relaxation, 3 runs (72 to 73 atoms): 34 to 153 s each on 16 vCPUs (AMD EPYC, Intel Xeon 6975P-C).", "r²SCAN single point, with a search for lower electronic states, in the DFT code, 3 runs (72 to 73 atoms): 381 to 1,140 s each on 16 vCPUs (AMD EPYC, Intel Xeon, Intel Xeon 6975P-C).", "PBEsol single point, with a search for lower electronic states, in the DFT code, 6 runs (72 to 73 atoms): 97 to 268 s each on 16 vCPUs (AMD EPYC, Intel Xeon, Intel Xeon 6975P-C).", "RPBE single point, with a search for lower electronic states, in the DFT code, 3 runs (72 to 73 atoms): 161 to 325 s each on 16 vCPUs (Intel Xeon, Intel Xeon 6975P-C).", "r²SCAN vibrations in the DFT code (72 atoms): 3,559 s on 16 vCPUs (Intel Xeon).", "search for forms and paths on a learned potential, 2 runs (73 atoms): 177 to 290 s each on 16 vCPUs (Intel Xeon).", "r²SCAN single points on proposed structures in the DFT code (73 atoms): 719 s on 16 vCPUs (Intel Xeon).", "r²SCAN climbing-image elastic band in the DFT code, 4 runs (73 atoms): 738 to 1,070 s each on 16 vCPUs (AMD EPYC 9755, Intel Xeon, Intel Xeon 6975P-C).", "r²SCAN relaxation (73 atoms): 16 s on one H100.", "RPBE single point, with a search for lower electronic states, in the DFT code, 4 runs (73 atoms): 13 to 16 s each on one H100.", "r²SCAN single point, with a search for lower electronic states, in the DFT code, 4 runs (73 atoms): 24 to 36 s each on one H100.", "PBEsol single point, with a search for lower electronic states, in the DFT code (73 atoms): 14 s on one H100.", "r²SCAN vibrations, for some of the atoms, in the DFT code, 5 runs (73 atoms): 209 to 235 s each on one H100.", "r²SCAN vibrations, for some of the atoms, in the DFT code, 3 runs (73 atoms): 9,404 to 17,002 s each on 16 vCPUs (Intel Xeon, Intel Xeon 6975P-C).", "r²SCAN single points on proposed structures in the DFT code (73 atoms): 10 s on one H100."]}